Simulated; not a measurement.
{"what": "One Ar atom of 35 eV hits bare Cu(111), along the normal, as an ion from a plasma would", "aimed_at": "a point 0.1 Å from the middle of the widest gap between the top atoms", "series": "Other records change one of the energy, the projectile, the angle, the aim and the surface.", "method": "Born–Oppenheimer dynamics on r²SCAN forces from plane-wave PAW DFT in VASP, at a cutoff of 400 eV, with the PAW files Cu and Ar_GW, the Γ point, Gaussian smearing of 0.2 eV and no dipole correction. Our script moved the atoms by velocity Verlet, with a varying time step. The slab was relaxed in r²SCAN, to forces of 0.03 eV/Å, and starts at rest, with no thermal or zero-point motion. The Ar arrives as a neutral atom with 35 eV far from the surface, and stands for an ion that has been neutralised on its way in. The atoms at the slab's back are on weak springs, with friction and a mass of at least 16 daltons, so that they take up the shock as a deep solid would. Atoms over 5.2 Å to the side of the first contact have a weaker friction, which takes up what would have spread sideways, unless the projectile has touched them or they're off their sites. Spin-polarised states are tried as atoms come loose, but only for H and for those with two or more unpaired electrons when free, and not always for fast ones, which can be taken out from 1 Å beyond a bond's length. If a trial's state is lower, and the atom or group that gains the moment is loose, that gets the difference back as motion, having been pulled back by too high a state. Otherwise the difference is lost. Whatever comes clear of the slab is taken out of the cell, and its energy is corrected for the rest of its way by calculating it and the slab apart. The run ends 60 fs after the last atom had 1 eV or was on its way out, or at a limit of time or steps. It goes on for up to 510 fs after the hardest collision while a halogen, or a projectile heavier than He, is driven in and most of the energy is potential, since it may then rebound. This one first stopped at 298 fs, and was continued in case a displaced atom had been slow only at its turning point. If a bond has changed, an atom other than H is over 2 Å from its place, or the slab has gained or lost an atom, it's then relaxed with its back held, which is a sudden quench.", "surface": "The slab was cut from the bulk crystal, with 5 atomic layers. The lowest 2 are held at the bulk's places. For this impact it was repeated sideways, to 2.58 times the area. The cell is Cu₁₅₅, over 170 Å², and 8.2 Å thick. Here only 31 atoms count as its back, and the rest are free.", "known_errors": "This is one trajectory, and no yield or mean. The first collision changes smoothly with the aim and the energy, but what leaves and what damage stays can change wholly with a shift of a few tenths of an Å, as a real surface's vibrations would bring. The surface is undamaged, where one under a plasma is soon disordered. The electrons stay in their ground state, so an ion's neutralisation energy and any heating of the electrons are left out. Along the part of its path that lies no more than 1 Å outside the slab, Lindhard and Scharff's formula puts the projectile's loss to them at 1.6 eV (4% of its energy), which is only a rough guide for so slow an atom. The usual cells' sizes and frictions were tested with the learned potential NEP89 and a ZBL repulsion, on 780 impacts of Ar at 25 to 75 eV on 13 surfaces, against cells of about 800 to 1,500 atoms, which for the amorphous ones were wider but no deeper. The projectile's fate was the same in 97%, and the energy that it kept differed by a mean 0.4% of the impact's. Where either cell lost an atom off its top, both lost as many in about 70%. The counts of broken bonds differed by 28% of their mean. In r²SCAN this method passed our check against measured scattering and trapping of noble gases on Pt and W, which doesn't test damage or sputtering. For Xe of 4 to 14 eV on Pt(111), the 89 of 96 trajectories that left at the measured angles lost a mean 47% of their energy, against 53% measured at 800 K (Rettner, Barker and Bethune, Phys. Rev. Lett. 67, 2183 (1991), read off a later replot). Their mean error was 11% of the loss, and 34% of its larger changes, of which 94% had the right sign. That met the mark that we had set beforehand. Of He atoms of 8, 15 and 25 eV on W(100), in a narrower cell of 64 atoms with the c(2×2) reconstruction, 0 of 32, 4 of 32, 9 of 32 weren't reflected, which a thin slab and a short run overstate, against 1%, 6%, 20% measured (van Gorkum and Kornelsen, Radiat. Eff. 52, 25 (1980)). That met the mark that we had set beforehand.", "depths": "Depths count down from the host's top, which is the highest atom of its own elements in the slab at rest, outside any loose molecule, and are negative above that. Bonds are judged by distance.", "first_atoms_near_the_line_of_flight_in_r²SCAN": [{"atom": "Cu", "depth_Å": 0.0, "off_the_line_by_Å": 1.36, "bonded_to": "9 Cu", "its_shortest_bond_Å": 2.51, "Bader_charge_e": -0.03}, {"atom": "Cu", "depth_Å": 0.0, "off_the_line_by_Å": 1.47, "bonded_to": "9 Cu", "its_shortest_bond_Å": 2.51, "Bader_charge_e": -0.03}, {"atom": "Cu", "depth_Å": 0.0, "off_the_line_by_Å": 1.53, "bonded_to": "9 Cu", "its_shortest_bond_Å": 2.51, "Bader_charge_e": -0.03}, {"atom": "Cu", "depth_Å": 2.08, "off_the_line_by_Å": 1.38, "bonded_to": "12 Cu", "its_shortest_bond_Å": 2.52, "Bader_charge_e": 0.03}], "outcome_in_r²SCAN": "The Ar is reflected, and keeps 2.39 eV (6.8% of its energy). Nothing else leaves within 537 fs. No bond is left broken or new.", "the_trajectory_in_r²SCAN": {"fs": 537, "steps": 130, "the_projectile's_greatest_depth_Å": 0.87, "its_closest_approaches_Å": {"Cu": 1.58}, "what_came_clear": [{"what": "Ar", "through": "the top", "clear_after_fs": 239, "kinetic_energy_far_away_eV": 2.39, "degrees_from_the_normal": 1, "turned_by_degrees": 179, "cost_of_the_rest_of_its_way_when_taken_out_eV": 0.04}], "greatest_kinetic_energy_of_one_of_the_slab's_atoms_eV": {"Cu": {"in_the_trajectory": 6.81, "from_a_head-on_collision_of_two_free_atoms": 33.18}}, "where_the_energy_is_at_the_end_eV": {"the_motion_of_all_that_left": 2.39, "the_motion_of_all_that_stayed": 5.16, "potential_energy": 7.84, "taken_up_by_friction": 19.7, "lost_by_the_total's_error": -0.1}, "some_steps": {"columns": ["fs", "the projectile's depth, Å", "its kinetic energy, eV", "its nearest atom, Å", "the slab's kinetic energy, eV", "the potential energy, eV"], "rows": [[1.0, -3.72, 35.03, "Cu 3.96", 0.0, -0.03], [6.0, -3.07, 34.93, "Cu 3.36", 0.0, 0.01], [11.0, -2.42, 34.55, "Cu 2.78", 0.0, 0.37], [16.1, -1.77, 32.97, "Cu 2.24", 0.01, 1.93], [21.4, -1.13, 27.19, "Cu 1.79", 0.2, 7.5], [26.3, -0.62, 15.94, "Cu 1.58", 2.36, 16.64], [27.8, -0.5, 12.83, "Cu 1.58", 4.05, 18.06], [41.2, 0.23, 3.7, "Cu 1.91", 18.92, 12.11], [113.6, 0.21, 1.18, "Cu 2.72", 9.37, 20.63], [158.6, -1.08, 2.14, "Cu 3.16", 8.18, 17.26], [197.5, -2.38, 2.42, "Cu 3.58", 8.67, 12.87], [235.5, -3.68, 2.43, "Cu 4.34", 6.93, 12.56], [280.1, null, null, null, 5.0, 12.92], [531.2, null, null, null, 5.11, 8.01]]}}, "the_hardest_collision": {"about": "The step with the greatest force on the projectile, before anything had left. Its potential energy counts from the slab at rest and the projectile far away, and is a single point in each method on r²SCAN's structures. ", "fs": 26.3, "depth_Å": -0.62, "nearest_atom": "Cu", "distance_Å": 1.58, "r²SCAN_force_eV_per_Å": 27.6, "the_projectile's_kinetic_energy_eV": 15.94, "potential_energy_eV": {"r²SCAN": 16.64, "r²SCAN+rVV10": 16.4, "PBEsol": 15.72, "RPBE": 18.02}, "the_methods'_spread": "2.30 eV, which is 7% of the impact's energy"}, "starting_structure": {"about": "36 atoms at and beneath the first contact, relaxed in r²SCAN. All places are in Cartesian Å, with x and y from the aim, and z from the host's top. The line of flight crosses x = y = 0 at z = 0.00.", "cell": [[13.081, 5.035, 0.0], [-10.901, 8.811, 0.0], [0.0, 0.0, 22.2]], "atoms": ["Cu 1.36 -0.03 0.00", "Cu -0.82 1.22 0.00", "Cu -0.81 -1.29 0.00", "Cu 1.36 2.49 0.00", "Cu 1.36 -2.56 0.00", "Cu -3.00 -0.04 0.00", "Cu 3.54 1.22 0.00", "Cu 3.54 -1.29 0.00", "Cu -0.81 3.74 0.00", "Cu -3.00 2.49 0.00", "Cu -0.82 -3.81 0.00", "Cu -3.00 -2.55 0.00", "Cu 3.55 3.74 0.00", "Cu 1.36 5.00 0.00", "Cu 3.54 -3.81 0.00", "Cu 1.36 -5.07 0.00", "Cu -5.17 1.22 0.00", "Cu 0.64 1.22 -2.08", "Cu 0.63 -1.29 -2.08", "Cu -1.55 -0.03 -2.08", "Cu 2.82 -0.03 -2.08", "Cu -1.54 2.49 -2.08", "Cu -1.55 -2.55 -2.08", "Cu 2.82 2.49 -2.08", "Cu 0.64 3.75 -2.08", "Cu 2.82 -2.55 -2.08", "Cu 0.64 -3.81 -2.08", "Cu -3.73 1.22 -2.08", "Cu -3.72 -1.29 -2.08", "Cu -0.09 -0.03 -4.16", "Cu 2.09 1.23 -4.15", "Cu 2.09 -1.29 -4.16", "Cu -0.09 2.49 -4.16", "Cu -0.09 -2.55 -4.15", "Cu -2.27 1.22 -4.16", "Cu -2.28 -1.29 -4.16"]}, "run_times": ["r²SCAN relaxation in VASP (155 atoms): 2,697 s on 32 vCPUs (Intel Xeon).", "single points of a free atom or molecule in VASP, in several spin states (r²SCAN) (1 atoms): 32 s on 16 vCPUs (AMD EPYC).", "a leg of a r²SCAN trajectory in VASP, 3 runs (156 atoms): 8,507 to 12,261 s each on 32 vCPUs (AMD EPYC, Intel Xeon).", "r²SCAN relaxation in VASP, after an impact, 2 runs (155 atoms): 6,163 to 7,078 s each on 32 vCPUs (AMD EPYC, Intel Xeon).", "single points in VASP (r²SCAN, r²SCAN+rVV10, PBEsol, RPBE), 2 runs (155 to 156 atoms): 1,386 to 1,484 s each on 32 vCPUs (AMD EPYC).", "single points of a free atom or molecule in VASP, in several spin states (r²SCAN, r²SCAN+rVV10, PBEsol, RPBE) (1 atoms): 54 s on 16 vCPUs (AMD EPYC).", "r²SCAN single point in VASP, with Bader's charges by critic2 (155 atoms): 992 s on 32 vCPUs (Intel Xeon)."]}